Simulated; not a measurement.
{"formula": "SrCuPS4", "space_group": "I-4", "property": "electric field gradients and quadrupole couplings", "method": {"name": "r²SCAN+rVV10", "program": "dft", "known_error": "In our tests on 74 crystals, 83 quadrupole couplings of various elements lay typically 10% from the measured ones, and within 25% four times in five, though small ones can be far off."}, "notes": ["The gradients are for atoms at rest. Vzz is the tensor's principal value of largest size. A coupling is the size of eQVzz/h, for the isotope's tabulated quadrupole moment Q (Stone, IAEA, INDC(NDS)-0833, 2021).", "The remaining notes are on the crystal's structure and ground state.", "r²SCAN+rVV10 puts Cu's and Ag's filled d levels too high, so such a compound's gap is typically 0.6 to 1.1 eV too narrow, and can close."], "values": {"sites": {"Sr": {"Vzz_1e21_V_per_m2": 5.51, "asymmetry": 0.0, "isotope": "87Sr", "quadrupole_coupling_size_MHz": 40.6, "highest_NQR_line_MHz": 6.77}, "Cu": {"Vzz_1e21_V_per_m2": 1.94, "asymmetry": 0.0, "Vzz_axis": "along c", "isotope": "63Cu", "quadrupole_coupling_size_MHz": 10.3, "highest_NQR_line_MHz": 5.17}, "P": {"Vzz_1e21_V_per_m2": 1.26, "asymmetry": 0.0}, "S": {"Vzz_1e21_V_per_m2": 18.5, "asymmetry": 0.03, "isotope": "33S", "quadrupole_coupling_size_MHz": 31.1, "highest_NQR_line_MHz": 15.6}}}, "structure": {"cell": {"a": 6.572, "c": 7.772}, "sites": [["Sr", "2a", 0, 0, 0], ["Cu", "2b", 0, 0, 0.5], ["P", "2c", 0, 0.5, 0.25], ["S", "8g", 0.1543, 0.2632, 0.3672]], "relaxed_in": "r²SCAN+rVV10", "starting_structure": "a calculated one from the Alexandria database"}, "ground_state": {"method": "r²SCAN+rVV10", "program": "dft", "energy_above_hull_meV_per_atom": 114, "magnetic_order": "none"}, "notes_on_the_results": {"notes": ["By Löwdin's projections, Cu's d orbitals hold 9.76 electrons, and dxy + dx²−y² − (dxz + dyz)/2 − dz² is −0.04, with z along the axis of Vzz. These counts move charge from anions to cations, so they compare only between sites with like neighbours, and to about 0.03 electron. A positive imbalance makes Vzz more positive, but uneven p orbitals, which aren't counted, often outweigh it."]}, "run_times": {"this_property": ["r²SCAN+rVV10 single point with electric field gradients (7 atoms, 6×6×6 k-mesh): 12 s on 4 vCPUs (AMD EPYC).", "r²SCAN+rVV10 single point (7 atoms, 6×6×6 k-mesh): 16 s on 4 vCPUs (AMD EPYC).", "Together these used 1.9 vCPU-minutes."]}}